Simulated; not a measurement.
{"film": "amorphous GeO₂", "gas": "Ar", "method": "Plane-wave PAW DFT in VASP 6.6.1, at Γ, in fixed periodic cells with one neutral molecule or atom of the gas. The learned potential PET-MAD-S 1.6, with D3, proposed the sites and paths, and chose the optimiser's steps. Any structure here was then relaxed on r²SCAN+rVV10's own forces, with a cutoff of 400 eV and VASP's standard PAW datasets for most non-metals. Those settings also gave the vibrations, and leave multiple bonds such as N₂'s about 1% too long. Energies are single points at those structures, with more accurate datasets and a cutoff of 600 eV, in r²SCAN+rVV10, rev-vdW-DF2, PBE0-D3(BJ) and r²SCAN. The last lacks long-range dispersion, and any of them may prefer another site or path than the first's. Spin is assumed to be absent. Energies have no zero-point or thermal term, unless they say so.", "cells": "The film is modelled by 6 periodic cells, with no surface, which were chosen from 11 for a low energy and a wide gap. First the learned potential PET-MAD-S 1.6 quenched them from the melt at a median of about 60 K/ps, with springs to keep hot anions from pairing. r²SCAN, in an earlier build of our DFT code, then aged each by keeping whichever of over 100 local disturbances lowered it, and r²SCAN+rVV10 relaxed it to zero stress. This case tried 5 of them, with their atoms relaxed again in VASP.", "check_against_measurements": "This case has no verdict of its own. r²SCAN+rVV10's medians, with zero-point energy, were compared with measurements by marks that were set beforehand. For He, Ne, H₂, O₂, Ar and N₂ in plain, melt-quenched amorphous SiO₂ they're 0.07 eV from silica glass's heats of solution on average, and five bind too strongly. That passes the mark of 0.1 eV, but is 64% of their mean size, so it shows little more than that they're small. SiO₂ of ordinary density that was built by bond switching does the same.", "known_errors": "These are in r²SCAN+rVV10, with percentages of the values' mean size. A case's cells scatter by 0.12 eV (33%) on average, as a standard deviation, so a median of five is itself rough. In cells of 22 films, nearly all of light elements, eight k-points, relaxing at the final settings, or single points in a second code (our DFT code) each moved the value by at most 0.006 eV (under 2%) on average, as did eight copies of the cell with one molecule, in the learned potential. A harder search from another seed found a site more than 0.05 eV lower in 1 of 30 cells, by 0.38 eV (57% of that one).", "film_alone": {"atoms_in_a_cell": {"Ge": 36, "O": 72}, "density_g_per_cm3": 3.62, "median_gap_at_Γ_eV": {"r²SCAN+rVV10": 3.68, "rev-vdW-DF2": 3.05, "PBE0-D3(BJ)": 5.77, "r²SCAN": 3.72}}, "definitions": "A cell's energy of solution is that of moving one molecule or atom from the vacuum to the lowest site found in that cell, and is negative where it binds. The gas has to stay whole, with no new covalent bond, though it may bind to a metal's ion, and H₂O, NH₃, HF and H₂ to any cation. The potential relaxed it from dozens of starts in each cell, and r²SCAN+rVV10 from the lowest few of those. A real film also has rare sites that cells so small lack, which could hold the first of a gas more tightly. The gas's vibrations are harmonic, with the film held. One whose force constant is negative or under 0.05 eV/Å² is listed as soft, and is raised to that wherever it's used. The film's strain energy is that of its atoms as they stand, with the gas taken away, minus the relaxed film's. Two of the film's atoms count as bonded up to 0.33 Å beyond their covalent radii's sum, but not a metal to a metal, Si or Ge, nor two cations that only share an edge. A bond is listed as broken or made only if their distance also changes by more than 0.5 Å.", "cells_with_a_value": 5, "median_energy_of_solution_eV": {"r²SCAN+rVV10": -0.24, "rev-vdW-DF2": -0.21, "PBE0-D3(BJ)": -0.21, "r²SCAN": -0.06}, "methods_with_dispersion_agree": {"on_the_sign": true, "spread_eV": 0.03, "as_a_percent_of_r²SCAN+rVV10's": 12}, "r²SCAN+rVV10's_median_with_the_gas's_zero-point_energy_eV": -0.23, "by_cell": {"cell 1": {"energy_above_the_free_gas_eV": {"r²SCAN+rVV10": -0.26, "rev-vdW-DF2": -0.22, "PBE0-D3(BJ)": -0.22, "r²SCAN": -0.08}, "r²SCAN+rVV10": {"zero-point_energy_above_the_free_gas's_eV": 0.01, "gas's_wavenumbers_per_cm": [30, 50, 50], "nearest_contacts_Å": "Ar···O 3.39, Ar···O 3.41, Ar···O 3.45, Ar···O 3.48, Ar···O 3.61, Ar···O 3.66", "gas's_Bader_charge": 0.0, "from_its_centre_to_the_untouched_film's_nearest_atom_Å": 3.38, "film's_largest_move_Å": "O 0.03", "film's_strain_energy_eV": 0.0, "film's_bonds_changed": "none", "film's_atoms_within_4_Å_of_that_centre": "O 3.27 -0.13 -0.89; O 0.94 2.42 2.21; O 1.32 0.92 -3.05; O -2.97 1.73 -0.55; O -0.35 -1.47 -3.28; O -1.88 0.76 -3.04; O 2.20 2.67 -1.21; O -2.87 -1.55 -1.67; O 3.04 0.55 2.13; Ge -2.04 -0.99 -3.10"}}, "cell 2": {"energy_above_the_free_gas_eV": {"r²SCAN+rVV10": -0.24, "rev-vdW-DF2": -0.21, "PBE0-D3(BJ)": -0.21, "r²SCAN": -0.06}, "r²SCAN+rVV10": {"zero-point_energy_above_the_free_gas's_eV": 0.01, "gas's_wavenumbers_per_cm": [30, 40, 70], "nearest_contacts_Å": "Ar···O 3.17, Ar···O 3.30, Ar···O 3.42, Ar···O 3.42, Ar···O 3.46, Ar···O 3.53", "gas's_Bader_charge": 0.0, "from_its_centre_to_the_untouched_film's_nearest_atom_Å": 3.15, "film's_largest_move_Å": "O 0.03", "film's_strain_energy_eV": 0.0, "film's_bonds_changed": "none", "film's_atoms_within_4_Å_of_that_centre": "O 1.92 2.29 1.06; O -2.05 -2.19 -1.38; O -3.28 0.01 0.97; O -1.67 0.39 -2.95; O 0.67 -2.58 -2.20; O -0.31 -2.58 2.38; O 2.58 -0.38 -2.49; O -0.57 3.60 1.11; O 3.74 0.28 0.69; Ge 1.50 -1.51 -3.32; O -1.36 -0.21 3.75"}}, "cell 3": {"energy_above_the_free_gas_eV": {"r²SCAN+rVV10": -0.22, "rev-vdW-DF2": -0.16, "PBE0-D3(BJ)": -0.14, "r²SCAN": 0.01}, "r²SCAN+rVV10": {"zero-point_energy_above_the_free_gas's_eV": 0.01, "gas's_wavenumbers_per_cm": [50, 70, 100], "nearest_contacts_Å": "Ar···O 2.99, Ar···O 3.05, Ar···O 3.18, Ar···O 3.28, Ar···O 3.40, Ar···O 3.41", "gas's_Bader_charge": 0.0, "from_its_centre_to_the_untouched_film's_nearest_atom_Å": 2.87, "film's_largest_move_Å": "O 0.22", "film's_strain_energy_eV": 0.02, "film's_bonds_changed": "none", "film's_atoms_within_4_Å_of_that_centre": "O 2.54 0.94 1.27; O -1.28 -2.62 -0.89; O -2.46 2.02 0.10; O 0.57 1.32 -2.95; O -2.04 -0.41 2.69; O -0.19 3.41 -0.05; O -3.30 -1.22 0.22; O 0.07 -1.53 -3.25; Ge -0.15 -2.91 -2.18; O 0.33 -3.32 1.47; O 3.39 -1.30 -0.39; Ge 1.18 -0.20 -3.61; O 1.34 -3.32 -1.33; Ge 3.86 0.18 0.41; O 1.00 1.48 3.49; Ge -1.82 3.41 -0.75"}}, "cell 4": {"energy_above_the_free_gas_eV": {"r²SCAN+rVV10": -0.23, "rev-vdW-DF2": -0.15, "PBE0-D3(BJ)": -0.16, "r²SCAN": -0.02}, "r²SCAN+rVV10": {"zero-point_energy_above_the_free_gas's_eV": 0.01, "gas's_wavenumbers_per_cm": [30, 60, 100], "nearest_contacts_Å": "Ar···O 3.08, Ar···O 3.23, Ar···O 3.25, Ar···O 3.26, Ar···O 3.33, Ar···Ge 3.49", "gas's_Bader_charge": 0.0, "from_its_centre_to_the_untouched_film's_nearest_atom_Å": 2.97, "film's_largest_move_Å": "O 0.11", "film's_strain_energy_eV": 0.01, "film's_bonds_changed": "none", "film's_atoms_within_4_Å_of_that_centre": "O -0.90 -1.96 2.20; O -1.48 1.30 -2.56; O 0.71 2.18 2.29; O 1.29 -0.78 -2.89; O 1.39 1.97 -2.30; Ge -0.26 2.54 -2.38; O 3.06 1.76 0.53; O -0.58 3.42 -0.90; O -2.14 -2.88 -0.16; O 1.16 -3.13 -1.35; O 1.15 -0.31 3.50; O 2.48 -2.71 1.17; Ge -1.31 -3.40 1.30; Ge 2.19 0.68 -3.20; Ge 2.24 2.80 1.72"}}, "cell 5": {"energy_above_the_free_gas_eV": {"r²SCAN+rVV10": -0.31, "rev-vdW-DF2": -0.25, "PBE0-D3(BJ)": -0.24, "r²SCAN": -0.09}, "r²SCAN+rVV10": {"zero-point_energy_above_the_free_gas's_eV": 0.01, "gas's_wavenumbers_per_cm": [40, 60, 60], "nearest_contacts_Å": "Ar···O 3.29, Ar···O 3.30, Ar···O 3.31, Ar···O 3.44, Ar···O 3.52, Ar···O 3.57", "gas's_Bader_charge": 0.0, "from_its_centre_to_the_untouched_film's_nearest_atom_Å": 3.25, "film's_largest_move_Å": "O 0.04", "film's_strain_energy_eV": 0.0, "film's_bonds_changed": "none", "film's_atoms_within_4_Å_of_that_centre": "O -1.33 -2.12 -2.13; O 2.09 2.29 -1.14; O -0.68 0.52 3.20; O 1.44 -2.21 -2.20; O -2.93 1.40 1.36; O -1.92 2.92 -0.71; O 1.76 -2.49 1.96; O -0.99 -2.35 2.58; O 3.65 0.35 0.18; O 0.01 -3.86 0.25; Ge 3.44 1.18 -1.37; O -1.96 0.60 -3.30; O 0.69 -0.04 -3.83; Ge -2.48 -1.02 -2.84; Ge 0.25 -3.42 1.92"}}}, "run_times": ["r²SCAN+rVV10 relaxation and vibrations of the free gas, in VASP (1 atoms): 98 s on 16 vCPUs (Intel Xeon).", "single points in r²SCAN+rVV10, then rev-vdW-DF2, then r²SCAN, then PBE0-D3(BJ), in VASP, 16 runs (1 to 109 atoms): 177 to 4,812 s each on 16 vCPUs (AMD EPYC, Intel Xeon).", "r²SCAN+rVV10 relaxation of the film alone, in VASP, 10 runs (108 atoms): 609 to 3,095 s each on 16 vCPUs (AMD EPYC, Intel Xeon).", "the search for sites and paths with the learned potential PET-MAD-S 1.6, 5 runs (109 atoms): 1,089 to 3,172 s each on 16 vCPUs (AMD EPYC).", "r²SCAN+rVV10 relaxation of the gas at a site, in VASP, 19 runs (109 atoms): 348 to 1,196 s each on 16 vCPUs (AMD EPYC, Intel Xeon).", "r²SCAN+rVV10 search for the saddle at a top, in VASP, 17 runs (109 atoms): 730 to 2,432 s each on 16 vCPUs (AMD EPYC, Intel Xeon).", "r²SCAN+rVV10 relaxations from both sides of the highest top, in VASP, 5 runs (109 atoms): 1,986 to 4,619 s each on 16 vCPUs (AMD EPYC, Intel Xeon).", "single points in r²SCAN+rVV10, in VASP, 10 runs (108 atoms): 517 to 827 s each on 16 vCPUs (AMD EPYC, Intel Xeon).", "r²SCAN+rVV10 vibrations of the gas in the held film, in VASP, 10 runs (109 atoms): 708 to 2,111 s each on 16 vCPUs (AMD EPYC, Intel Xeon)."]}